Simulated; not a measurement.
{"what": "The passage of one Na atom through monolayer 1T-HfS₂ with no defect.", "series": ["Metals through monolayer 1T-HfS₂ with no defect (the metal changes)", "Na through openings in monolayer 1T-HfS₂ (the opening changes)", "Na through sheets with no defect (the sheet changes)"], "method": "Plane-wave PAW DFT in our DFT code, with a smooth cutoff about 330 eV, Gaussian smearing of 0.01 eV, a dipole correction and a search for lower electronic states at each minimum and top. Structures, and every value that names no other method, are from r²SCAN+rVV10 on Γ alone, at its own lattice constant. The values of HSE06+rVV10, rev-vdW-DF2, RPBE are single points at those structures, and not their own minima or saddles. HSE06's rVV10 has our DFT code's own fitted damping. RPBE has no dispersion. Each value under energies includes the change that r²SCAN+rVV10 gave on a Γ-centred 3×3 k-mesh. The periodic cell is neutral, with one guest, and the sheet free-standing, with no substrate, metal film or field. Energies are static, with no zero-point or thermal terms, and with collinear spin and no spin–orbit coupling.", "search": "The learned potential PET-MAD-S 1.6 proposed the structures: it dropped the atom on up to ten spots of each face (or of one, where they're alike) and put it at 16 random places in the sheet, all within 2.4 Å of the cell's middle, and relaxed 6 ways through, of which 1 had its minima relaxed in DFT. The minima and tops given here were then relaxed in r²SCAN+rVV10, with every atom free and the cell fixed, the tops by a climbing elastic band. The atom was also dropped on any of the usual sites that those lacked in r²SCAN+rVV10 itself. The path is the lowest over all those hops, which may be joined through copies by symmetry. Hops that looked far lower than the highest weren't climbed. No path was tried on which the atom stays behind in place of one of the sheet's, so a lower route may exist. The landings and the path were chosen on the coarser k-mesh. In choosing the deepest minimum, one more within 0.15 eV of the lowest was also compared on the finer one.", "lab_check": "The barriers are unchecked, as we found no measured one for a metal's passage through a known opening. Against related measurements, mostly on supported sheets or bulk crystals, r²SCAN+rVV10 missed two of our marks. Taking a top under the free atom's energy plus 0.3 eV as passable, it gave 4 of 5 reported outcomes (3 of them inferred with DFT's help), but not the only one that was blocked, Au at bilayer silica. For K on graphene it gave a binding 46% (0.46 eV) stronger, and a height just over 7% lower, than those on graphite, against marks of 25% and 7%. It met our marks on 6 bond lengths in graphene's holes (1.2% off on average; 4 are EXAFS fits of N-doped carbon powders) and on adatoms' sites and magnetism (5 of 6 right, but not Co's site).", "known_errors": "The search can miss a lower path or minimum. A second one, with other random starts and twice the effort, moved 5 of 58 random cases' barriers by over 0.1 eV: one down by 0.4 eV (53%), and four up by 8 to 14%. Another learned potential led DFT to a barrier over 0.1 eV lower in 2 of 27 (by 4 to 5%), and to such a deeper minimum in 1 of 28 (by 7% of its binding). Cells about twice as large moved 10 barriers by 0.05 eV on average (1.5% of their mean, but 45% of the smallest), and their binding energies by up to 7%, though the cases that depend most on the k-mesh weren't among them. In 4 cases VASP, on the same structures, differed by up to 0.02 eV in the barrier (at most 8%) and up to 0.13 eV in the binding energy (29% of that one).", "definitions": "A minimum counts if the guest has pulled none of the sheet's atoms from its place, or else only where no other was found. A landing is the lowest such one that an atom dropped from that side relaxed into, which can lie within the sheet, or at which the proposed paths stopped at over 1.9 Å from the middle on that side, if the way from there has the same top. A barrier is the path's top over that landing, so it leaves out the energy to get away again afterwards. The binding energy is the free atom's and the empty sheet's, less that of the deepest minimum that counts, which needn't lie on the path. A height is over the sheet's middle plane, as that lies about the atom. The solid metal is bcc Na.", "doubts": ["Some of these results are doubtful; see the notes after them."], "empty_sheet": {"cell": "Hf16S32", "unstrained_lattice_constant_A": 3.633, "faces_are_alike": true, "widest_straight_channel_radius_to_the_nuclei_A": 1.21, "cell_moment_muB": {"r²SCAN+rVV10": 0.0, "HSE06+rVV10": 0.0, "rev-vdW-DF2": 0.0, "RPBE": 0.0}, "highest_filled_and_lowest_empty_level_from_the_upper_vacuum_eV": {"r²SCAN+rVV10": [-6.69, -5.09], "HSE06+rVV10": [-7.04, -4.94]}}, "free_atom_moment_muB": {"r²SCAN+rVV10": 1.0, "HSE06+rVV10": 1.0, "rev-vdW-DF2": 1.0, "RPBE": 1.0}, "energies": {"barrier_from_above_eV": {"r²SCAN+rVV10": 5.27, "HSE06+rVV10": 5.33, "rev-vdW-DF2": 4.86, "RPBE": 4.8}, "binding_energy_eV": {"r²SCAN+rVV10": 2.4, "HSE06+rVV10": 2.26, "rev-vdW-DF2": 2.26, "RPBE": 2.03}, "top_over_the_free_atom_eV": {"r²SCAN+rVV10": 2.86, "HSE06+rVV10": 3.07, "rev-vdW-DF2": 2.59, "RPBE": 2.76}, "deepest_minimum_over_the_solid_metal_eV": {"r²SCAN+rVV10": -1.27}, "top_over_the_solid_metal_eV": {"r²SCAN+rVV10": 4.0}}, "agreement": {"barrier_from_above": "The 4 functionals span 0.53 eV (10% of r²SCAN+rVV10's value), and agree on the sign.", "binding_energy": "The 4 functionals span 0.37 eV (15% of r²SCAN+rVV10's value), and agree on the sign.", "top_over_the_free_atom": "The 4 functionals span 0.48 eV (17% of r²SCAN+rVV10's value), and agree on the sign."}, "rates": {"about": "log₁₀ of the passages a second of an atom at the upper landing, by Arrhenius's law with an assumed, and not calculated, attempt frequency of 10¹³ per second. It leaves out getting away on the far side, and the atom's leaving by easier ways.", "at_100_C": {"r²SCAN+rVV10": -58.2, "HSE06+rVV10": -59.0, "rev-vdW-DF2": -52.6, "RPBE": -51.8, "spread_in_decades": 7.2}, "at_400_C": {"r²SCAN+rVV10": -26.5, "HSE06+rVV10": -26.9, "rev-vdW-DF2": -23.4, "RPBE": -22.9, "spread_in_decades": 4.0}}, "landing_from_above": {"height_A": 3.25, "nearest_neighbours_A": {"S": [2.74, 2.74, 2.74]}, "guest_hirshfeld_moment_muB": 0.0, "guest_bader_charge_e": 0.91, "largest_move_of_a_sheet_atom_A": 0.09, "cell_moment_muB": {"r²SCAN+rVV10": 1.0, "HSE06+rVV10": 1.0, "rev-vdW-DF2": 1.0, "RPBE": 1.0}, "about_the_moments": "On the finer k-mesh r²SCAN+rVV10 gives the cell 0.34 μB, so these moments, and the splitting of any levels, come partly from the coarser one.", "highest_filled_and_lowest_empty_level_from_the_upper_vacuum_eV": {"r²SCAN+rVV10": [-4.3, -4.23], "HSE06+rVV10": [-4.33, -4.08]}}, "top_of_the_path": {"height_A": -0.0, "nearest_neighbours_A": {"S": [2.61, 2.61, 2.79, 2.79, 2.88, 2.88], "Hf": [2.62, 2.62, 3.21, 3.21]}, "guest_hirshfeld_moment_muB": 0.0, "guest_bader_charge_e": 0.8, "sheet_bonds_opened": ["Hf–S from 2.54 to 4.61 Å", "Hf–S from 2.54 to 4.61 Å"], "largest_move_of_a_sheet_atom_A": 1.25, "cell_moment_muB": {"r²SCAN+rVV10": 1.0, "HSE06+rVV10": 1.0, "rev-vdW-DF2": 1.0, "RPBE": 1.0}, "about_the_moments": "On the finer k-mesh r²SCAN+rVV10 gives the cell 0.09 μB, so these moments, and the splitting of any levels, come partly from the coarser one.", "highest_filled_and_lowest_empty_level_from_the_upper_vacuum_eV": {"r²SCAN+rVV10": [-5.13, -5.02], "HSE06+rVV10": [-5.18, -4.87]}, "energy_of_bending_the_sheet_alone_eV": 3.52}, "path": {"about": "From above to below, in r²SCAN+rVV10, without the finer mesh. Energies count from the landing from above, and the images' include the smearing's entropy.", "steps": [{"minimum_eV": 0.0, "height_A": 3.25, "nearest_neighbours_A": {"S": [2.74, 2.74, 2.74]}}, {"hop": "climbed", "top_eV": 4.86, "images_height_A": [3.25, 3.41, 3.1, 1.81, -0.0, -2.74, -3.33, -3.41, -3.25], "images_eV": [0.0, 0.11, 1.26, 3.53, 4.86, 2.15, 0.47, 0.11, 0.0], "images_cell_moment_muB": [1.0, 1.0, 1.0, 1.0, 1.0, 1.0, 1.0, 1.0, 1.0]}, {"minimum_eV": 0.0, "height_A": -3.25, "nearest_neighbours_A": {"S": [2.74, 2.74, 2.74]}}]}, "structures": {"about": "Cartesian positions in Å, from r²SCAN+rVV10, of the guest and of 24 of the sheet's atoms about its way.", "cell": [[14.533, 0.0, 0.0], [-7.267, 12.586, 0.0], [0.0, 0.0, 17.0]], "empty": ["Hf -0.91 1.57 0.00", "S 0.91 0.52 1.44", "S -0.91 -0.52 -1.44", "S -0.91 3.67 1.44", "S -2.72 2.62 -1.44", "Hf 0.91 -1.57 0.00", "S 2.73 -2.62 1.44", "S 0.91 -3.67 -1.44", "Hf 2.72 1.57 0.00", "S 4.54 0.53 1.44", "S 2.73 -0.52 -1.44", "Hf 0.91 4.72 0.00", "S 2.72 3.67 1.44", "S 0.91 2.62 -1.44", "Hf 4.54 -1.57 0.00", "S 4.54 2.62 -1.44", "S -4.54 -2.62 1.44", "Hf -4.54 1.57 0.00", "S -2.73 0.53 1.44", "S -4.54 -0.52 -1.44", "Hf -0.91 -4.72 0.00", "Hf -2.72 -1.57 0.00", "S -0.91 -2.62 1.44", "S -2.72 -3.67 -1.44"], "landing_from_above": ["Na -0.90 -0.52 3.20", "Hf -0.91 1.60 -0.09", "S 0.90 0.52 1.42", "S -0.90 -0.52 -1.48", "S -0.91 3.64 1.42", "S -2.75 2.63 -1.44", "Hf 0.93 -1.59 -0.08", "S 2.70 -2.61 1.42", "S 0.91 -3.69 -1.45", "Hf 2.75 1.59 -0.01", "S 4.53 0.52 1.47", "S 2.74 -0.51 -1.46", "Hf 0.91 4.73 0.00", "S 2.71 3.66 1.46", "S 0.93 2.62 -1.47", "Hf 4.55 -1.57 0.01", "S 4.56 2.63 -1.41", "S -4.52 -2.61 1.42", "Hf -4.58 1.59 0.00", "S -2.71 0.51 1.43", "S -4.56 -0.51 -1.45", "Hf -0.91 -4.76 -0.01", "Hf -2.75 -1.59 -0.09", "S -0.91 -2.61 1.42", "S -2.71 -3.69 -1.46"], "top_of_the_path": ["Na 0.00 0.00 0.00", "Hf -0.93 2.19 1.09", "S 0.91 1.02 2.23", "S -0.91 -1.02 -2.23", "S -0.99 4.31 2.07", "S -2.46 2.68 -0.98", "Hf 0.93 -2.19 -1.09", "S 2.46 -2.68 0.98", "S 0.99 -4.31 -2.07", "Hf 2.66 1.69 0.61", "S 4.58 0.38 1.58", "S 2.56 -0.27 -1.28", "Hf 0.95 4.94 0.28", "S 2.81 3.90 1.76", "S 0.70 2.60 -0.76", "Hf 4.46 -1.54 -0.08", "S 4.39 2.57 -1.16", "S -4.39 -2.56 1.16", "Hf -4.46 1.54 0.08", "S -2.56 0.27 1.28", "S -4.58 -0.38 -1.58", "Hf -0.95 -4.94 -0.28", "Hf -2.66 -1.69 -0.61", "S -0.70 -2.60 0.76", "S -2.81 -3.90 -1.76"]}, "notes_on_the_results": {"doubts": ["The finer k-mesh moved r²SCAN+rVV10's barrier from 4.86 to 5.27 eV, so it probably depends on the cell's size too. On that mesh the guest leaves a band partly filled, which at this coverage costs an energy that a lone atom wouldn't pay."]}, "run_times": ["relaxation with r²SCAN+rVV10 in our DFT code (3 atoms): 8 s on 8 vCPUs (AMD EPYC).", "starting structures, relaxed by the learned potential PET-MAD-S 1.6 (48 atoms): 26 s on 4 vCPUs (AMD EPYC).", "r²SCAN+rVV10 relaxations in our DFT code, with searches for lower electronic states, 6 runs (48 to 49 atoms): 41 to 128 s each on 16 vCPUs (AMD EPYC).", "a search for resting places and paths, by the learned potential PET-MAD-S 1.6 (49 atoms): 457 s on 8 vCPUs (AMD EPYC).", "r²SCAN+rVV10 climbing elastic band in our DFT code, with a search for lower electronic states at its top (49 atoms): 569 s on 16 vCPUs (AMD EPYC).", "single points in our DFT code, with searches for lower electronic states, by r²SCAN+rVV10, rev-vdW-DF2, RPBE, 5 runs (1 to 49 atoms): 23 to 530 s each on 16 vCPUs (AMD EPYC, Intel Xeon 6975P-C).", "HSE06+rVV10 single point in our DFT code, started from r²SCAN+rVV10's, with searches for lower electronic states, 4 runs (1 to 49 atoms): 13 to 31 s each on one H200.", "single points in our DFT code, with searches for lower electronic states, by r²SCAN+rVV10 (48 atoms): 31 s on 16 vCPUs (AMD EPYC).", "r²SCAN+rVV10 relaxation of the solid metal in our DFT code (1 atoms): 6 s on 8 vCPUs (AMD EPYC)."]}